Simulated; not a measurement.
{"formula": "KCdAuS2", "space_group": "P2/c", "property": "orbital make-up of the electronic states", "method": {"name": "r²SCAN+rVV10, with Löwdin's projections of the states", "program": "our DFT code", "known_error": "In our tests on 61 crystals, our DFT code and VASP agreed within 0.05 eV on a centre and 1 point on a share nine times in ten, but another choice of orbitals often changes a share by 10 to 60% of itself, and typically moves a centre by 0.1 eV, or by 0.3 for an early metal's d and 0.7 for a metal's p."}, "notes": ["Our DFT code projects the states on free atoms' orbitals, made orthogonal by Löwdin's method, and our own script averages over energy, so counts and shares are approximate.", "A shell's centre is the mean energy of the middle 80% of its filled states, over all its element's atoms, and its marks are the means around their 10% and 90% points. Its count includes its share of the bonds, so a formally empty shell has one too.", "In our tests against measurement (in arXiv:1505.05245 and arXiv:2007.11150), r²SCAN put the d states of Zn and Cd 1.6 to 3.2 eV too high.", "Energies are from the valence-band top, and states are counted down to −12 eV, or −17 for K 3p, Cd 4d and S 3p. A shell may have gaps between its marks, so its centre is a mean and needn't be a level. Weight in a distant band can pull a mark far out, and the centre too.", "The shares of the highest filled and the lowest empty state are means over any states that are degenerate with them. Those within 0.3 eV can differ, since a flatter band nearby can outweigh that state.", "These states are calculated without spin–orbit coupling, which would split Au 5d.", "The remaining notes are on the crystal's structure and ground state.", "The gap in r²SCAN+rVV10 is typically 20 to 30% too narrow, by our tests."], "caution": "Some of these results are doubtful; see the notes after them.", "values": {"filled_shells": {"K 3p": {"electrons_per_atom": 6.0, "centre_eV": -13.45, "lower_mark_eV": -13.6, "upper_mark_eV": -13.0}, "Cd 4d": {"electrons_per_atom": 10.0, "centre_eV": -8.07, "lower_mark_eV": -8.2, "upper_mark_eV": -7.7}, "Au 5d": {"electrons_per_atom": 9.5, "centre_eV": -3.43, "lower_mark_eV": -5.0, "upper_mark_eV": -1.5}, "S 3p": {"electrons_per_atom": 5.1, "centre_eV": -2.36, "lower_mark_eV": -5.1, "upper_mark_eV": -0.6}}, "shares_within_0.3_eV_of_the_valence_band_top_percent": {"S 3p": 78, "Au 5d": 16, "Cd 4d": 3, "the rest": 3}, "shares_within_0.3_eV_of_the_conduction_band_bottom_percent": {"S 3p": 14, "Au 5d": 3, "the rest": 83}, "shares_of_the_highest_filled_state_percent": {"S 3p": 80, "Au 5d": 15, "Cd 4d": 3, "the rest": 1}, "shares_of_the_lowest_empty_state_percent": {"S 3p": 13, "Au 5d": 5, "the rest": 82}}, "structure": {"cell": {"a": 6.942, "b": 5.312, "c": 7.097, "beta": 104.9}, "sites": [["K", "2e", 0, 0.3026, 0.25], ["Cd", "2f", 0.5, 0.9847, 0.25], ["Au", "2b", 0.5, 0.5, 0], ["S", "4g", 0.2563, 0.192, 0.9467]], "relaxed_in": "r²SCAN+rVV10", "starting_structure": "a calculated one from the Alexandria database"}, "ground_state": {"method": "r²SCAN+rVV10", "program": "our DFT code", "energy_above_hull_meV_per_atom": 6, "magnetic_order": "none"}, "notes_on_the_results": {"notes": ["The highest energy at which K 3p holds most of the states is −13.31 eV, and the next band begins 0.05 eV above that.", "The rest of the states lies in shells that aren't named, such as most elements' outer s, or in no orbital, as between the atoms. At the conduction-band bottom it is so large that the named shells are a poor description. Most metals' empty p shells aren't projected on, so their neighbours' counts and shares take in part of that weight."]}, "run_times": {"this_property": ["Our DFT code, r²SCAN+rVV10 single point with density of states (10 atoms, 80 k-points, 792-point k-mesh for the density of states): 28 s on 16 vCPUs (Intel Xeon)."]}}